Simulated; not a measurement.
{"formula": "Ra2Cu(OH)6", "space_group": "P2_1/c", "property": "electric field gradients and quadrupole couplings", "method": {"name": "r²SCAN+U (U = 3 eV on Cu)", "program": "dft", "known_error": "In our tests on 74 crystals, none a known magnet or with a U, 83 quadrupole couplings lay typically 10% from the measured ones, but small ones can be far off, and in four salts with nearly degenerate d orbitals Fe's Mössbauer splittings were mostly 1.6 to 3 times too large."}, "notes": ["The gradients are for atoms at rest. Vzz is the tensor's principal value of largest size. A coupling is the size of eQVzz/h, for the isotope's tabulated quadrupole moment Q (Stone, IAEA, INDC(NDS)-0833, 2021). A site's number counts its element's sites in the structure's order.", "We haven't compared a gradient at Ra with measurement, so the known error doesn't cover it.", "The gradients are those of the magnetic state, whose order, uneven filling of the orbitals or slight distortion can give a site a gradient or an asymmetry that the structure's symmetry forbids. Where it makes a site's atoms differ, the largest is given. An NQR line leaves out the hyperfine field of that order, which would split it.", "Our tests had no ²H. Where water or a CH₃, NH₃ or NH₄ group turns, a measured coupling is an average, and can be far smaller.", "The values leave out spin–orbit coupling.", "The remaining notes are on the crystal's structure and ground state.", "Nearly all the compounds of Ra from which the hull is built are copies of like elements' compounds, so a missing competing phase is likelier than usual.", "In our tests on ten oxides and oxychlorides of divalent Cu, the gap in r²SCAN with a U missed measured ones by 0.4 eV on average, and was from 1.0 too narrow to 0.4 too wide.", "r²SCAN+U can choose the wrong magnetic order, or give one to a crystal that really has none."], "caution": "Some of these results are doubtful; see the notes after them.", "structure": {"cell": {"a": 6.145, "b": 6.655, "c": 10.245, "beta": 123.96}, "sites": [["Ra", "4e", 0.2827, 0.0658, 0.748], ["Cu", "2a", 0, 0, 0], ["O", "4e", 0.1434, 0.0249, 0.2246], ["O", "4e", 0.1896, 0.7454, 0.0364], ["O", "4e", 0.4533, 0.2547, 0.0587], ["H", "4e", 0.2698, 0.5808, 0.7879], ["H", "4e", 0.2765, 0.7426, 0.9805], ["H", "4e", 0.3585, 0.1419, 0.4804]], "relaxed_in": "r²SCAN+U (U = 3 eV on Cu)", "starting_structure": "a guess, made by putting other elements into another crystal's structure, with its cell estimated from like compounds, by learned potentials and a fit to DFT's volumes"}, "values": {"sites": {"Ra": {"Vzz_1e21_V_per_m2": -12.5, "asymmetry": 0.82}, "Cu": {"Vzz_1e21_V_per_m2": -9.29, "asymmetry": 0.08, "Vzz_axis": "at 88° to its shortest bond (to O)", "isotope": "63Cu", "quadrupole_coupling_size_MHz": 49.4, "highest_NQR_line_MHz": 24.7}, "O1": {"Vzz_1e21_V_per_m2": 10.1, "asymmetry": 0.59, "isotope": "17O", "quadrupole_coupling_size_MHz": 6.25, "highest_NQR_line_MHz": 1.77}, "O2": {"Vzz_1e21_V_per_m2": 10.6, "asymmetry": 0.63, "isotope": "17O", "quadrupole_coupling_size_MHz": 6.58, "highest_NQR_line_MHz": 1.85}, "O3": {"Vzz_1e21_V_per_m2": 13.0, "asymmetry": 0.09, "isotope": "17O", "quadrupole_coupling_size_MHz": 8.04, "highest_NQR_line_MHz": 2.41}, "H1": {"Vzz_1e21_V_per_m2": 3.6, "asymmetry": 0.03, "isotope": "2H", "quadrupole_coupling_size_MHz": 0.249, "highest_NQR_line_MHz": 0.189}, "H2": {"Vzz_1e21_V_per_m2": 3.64, "asymmetry": 0.02, "isotope": "2H", "quadrupole_coupling_size_MHz": 0.252, "highest_NQR_line_MHz": 0.19}, "H3": {"Vzz_1e21_V_per_m2": 4.37, "asymmetry": 0.02, "isotope": "2H", "quadrupole_coupling_size_MHz": 0.302, "highest_NQR_line_MHz": 0.228}}}, "ground_state": {"method": "r²SCAN+U", "program": "dft", "energy_above_hull_meV_per_atom": 0, "magnetic_order": "ferromagnetic", "kind_of_order_is_decided_in_this_method": false}, "notes_on_the_results": {"notes": ["Among the atoms of Cu, Vzz lies along 2 different directions.", "By Löwdin's projections, Cu's d orbitals hold 9.28 electrons, and dxy + dx²−y² − (dxz + dyz)/2 − dz² is −0.62, with z along the axis of Vzz. These counts move charge from anions to cations, so they compare only between sites with like neighbours, and to about 0.03 electron. A positive imbalance makes Vzz more positive, but uneven p orbitals, which aren't counted, often outweigh it.", "Where the asymmetry is near 1, Vzz's sign and axis say little.", "The remaining notes are on the crystal's structure and ground state.", "The magnetic order is undecided, since the lowest states are too close to rank with confidence.", "The gap depends on the order: in r²SCAN+U and on the same k-points, another state, with opposed spins and no net moment, has a gap that is 0.09 eV wider.", "The electrons with a U may settle in several states, and this is the lowest that a search found in this cell."]}, "run_times": {"this_property": ["r²SCAN+U single point with electric field gradients (30 atoms, 120 k-points, spin-polarised): 62 s on 16 vCPUs (Intel Xeon).", "r²SCAN+U single point (30 atoms, 120 k-points, spin-polarised): 65 s on 16 vCPUs (Intel Xeon).", "Together these used 34 vCPU-minutes."]}}